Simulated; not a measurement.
{"formula": "Y4Ti2Nb2O15", "space_group": "Imm2", "property": "orbital make-up of the electronic states", "method": {"name": "r²SCAN, with Löwdin's projections of the states", "program": "our DFT code", "known_error": "In our tests on 61 crystals, our DFT code and VASP agreed within 0.05 eV on a centre and 1 point on a share nine times in ten, but another choice of orbitals often changes a share by 10 to 60% of itself, and typically moves a centre by 0.1 eV, or by 0.3 for an early metal's d and 0.7 for a metal's p."}, "notes": ["Our DFT code projects the states on free atoms' orbitals, made orthogonal by Löwdin's method, and our own script averages over energy, so counts and shares are approximate.", "A shell's centre is the mean energy of the middle 80% of its filled states, over all its element's atoms, and its marks are the means around their 10% and 90% points. Its count includes its share of the bonds, so a formally empty shell has one too.", "What a shell has below the lowest energy that is counted, as in the 2s bands of N, O and F, is left out, so its count can be short.", "Energies are from the valence-band top, and states are counted down to −12 eV. A shell may have gaps between its marks, so its centre is a mean and needn't be a level. Weight in a distant band can pull a mark far out, and the centre too.", "The shares of the highest filled and the lowest empty state are means over any states that are degenerate with them. Those within 0.3 eV can differ, since a flatter band nearby can outweigh that state.", "The rest of the states lies in shells that aren't named, such as most elements' outer s, or in no orbital, as between the atoms. Most metals' empty p shells aren't projected on, so their neighbours' counts and shares take in part of that weight.", "The d shell of Y is wide enough to take in part of the neighbours' states, so its weight in the filled states can be too high.", "The remaining notes are on the crystal's structure and ground state.", "In a wide-gap oxide of Ti, V, Nb, Ta, Mo or W, the gap in r²SCAN is typically 0 to 15% below the measured edge of absorption, by our tests."], "structure": {"cell": {"a": 7.14, "b": 7.277, "c": 10.229}, "sites": [["Y", "4c", 0.2483, 0, 0], ["Y", "4d", 0, 0.2446, 0.2443], ["Ti", "4c", 0.2346, 0, 0.5086], ["Nb", "4d", 0, 0.2377, 0.7444], ["O", "2a", 0, 0, 0.1256], ["O", "2a", 0, 0, 0.4001], ["O", "2a", 0, 0, 0.6341], ["O", "2a", 0, 0, 0.8606], ["O", "2b", 0, 0.5, 0.0658], ["O", "2b", 0, 0.5, 0.3688], ["O", "2b", 0, 0.5, 0.6688], ["O", "8e", 0.2024, 0.3008, 0.8626], ["O", "8e", 0.2293, 0.2295, 0.6117]], "relaxed_in": "r²SCAN", "starting_structure": "a calculated one from the Alexandria database"}, "values": {"filled_shells": {"Y 4d": {"electrons_per_atom": 1.1, "centre_eV": -2.76, "lower_mark_eV": -4.4, "upper_mark_eV": -1.0}, "Ti 3d": {"electrons_per_atom": 1.9, "centre_eV": -2.96, "lower_mark_eV": -4.8, "upper_mark_eV": -1.0}, "Nb 4d": {"electrons_per_atom": 2.5, "centre_eV": -3.88, "lower_mark_eV": -5.2, "upper_mark_eV": -1.5}, "O 2p": {"electrons_per_atom": 4.9, "centre_eV": -2.24, "lower_mark_eV": -4.5, "upper_mark_eV": -0.5}}, "shares_within_0.3_eV_of_the_valence_band_top_percent": {"O 2p": 94, "Y 4d": 2, "Ti 3d": 1, "Nb 4d": 1, "the rest": 2}, "shares_within_0.3_eV_of_the_conduction_band_bottom_percent": {"Ti 3d": 65, "Nb 4d": 23, "O 2p": 9, "Y 4d": 1, "the rest": 2}, "shares_of_the_highest_filled_state_percent": {"O 2p": 95, "Y 4d": 1, "Ti 3d": 1, "Nb 4d": 1, "the rest": 1}, "shares_of_the_lowest_empty_state_percent": {"Ti 3d": 62, "Nb 4d": 30, "O 2p": 6, "Y 4d": 2, "the rest": 1}}, "ground_state": {"method": "r²SCAN", "program": "our DFT code", "energy_above_hull_meV_per_atom": 66, "magnetic_order": "none"}, "run_times": {"this_property": ["Our DFT code, r²SCAN single point with density of states (23 atoms, 5×5×5 k-mesh, 11×11×11 k-mesh for the density of states): 87 s on 16 vCPUs (AMD EPYC)."]}}